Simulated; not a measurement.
{"formula": "Y8Ge3AsTe4", "space_group": "R-3m", "property": "orbital make-up of the electronic states", "method": {"name": "r²SCAN+rVV10, with Löwdin's projections of the states", "program": "our DFT code", "known_error": "In our tests on 61 crystals, our DFT code and VASP agreed within 0.05 eV on a centre and 1 point on a share nine times in ten, but another choice of orbitals often changes a share by 10 to 60% of itself, and typically moves a centre by 0.1 eV, or by 0.3 for an early metal's d and 0.7 for a metal's p."}, "notes": ["Our DFT code projects the states on free atoms' orbitals, made orthogonal by Löwdin's method, and our own script averages over energy, so counts and shares are approximate.", "A shell's centre is the mean energy of the middle 80% of its filled states, over all its element's atoms, and its marks are the means around their 10% and 90% points. Its count includes its share of the bonds, so a formally empty shell has one too.", "Energies are from the Fermi level, and states are counted down to −17 eV. A shell may have gaps between its marks, so its centre is a mean and needn't be a level. Weight in a distant band can pull a mark far out, and the centre too.", "Densities of states are of both spins, and are converged to about 5%, except beside narrow peaks and in dips. Those at the Fermi level are averaged over about 0.1 eV, so beside a steep edge they take in its tail.", "The rest of the states lies in shells that aren't named, such as most elements' outer s, or in no orbital, as between the atoms. Most metals' empty p shells aren't projected on, so their neighbours' counts and shares take in part of that weight.", "The d shell of Y is wide enough to take in part of the neighbours' states, so its weight in the filled states and at the Fermi level can be too high.", "These states are calculated without spin–orbit coupling, which would split Te 5p."], "values": {"filled_shells": {"Y 4d": {"electrons_per_atom": 2.0, "centre_eV": null, "lower_mark_eV": null, "upper_mark_eV": -1.0}, "Ge 4s": {"electrons_per_atom": 1.4, "centre_eV": -8.2, "lower_mark_eV": -8.5, "upper_mark_eV": -7.3}, "Ge 4p": {"electrons_per_atom": 3.3, "centre_eV": -1.74, "lower_mark_eV": -3.3, "upper_mark_eV": -1.1}, "As 4s": {"electrons_per_atom": 1.5, "centre_eV": -11.08, "lower_mark_eV": -11.1, "upper_mark_eV": -10.8}, "As 4p": {"electrons_per_atom": 4.0, "centre_eV": -2.99, "lower_mark_eV": -4.2, "upper_mark_eV": -2.0}, "Te 5s": {"electrons_per_atom": 1.6, "centre_eV": -12.16, "lower_mark_eV": -12.5, "upper_mark_eV": -11.6}, "Te 5p": {"electrons_per_atom": 4.6, "centre_eV": -3.81, "lower_mark_eV": -4.9, "upper_mark_eV": -2.4}}, "states_at_the_fermi_level_per_eV_per_atom": 0.17, "mean_states_per_eV_per_atom_in_ranges_from_the_fermi_level": {"−1.5 to 0 eV": 0.37, "−0.3 to 0 eV": 0.14, "0 to 0.3 eV": 0.22, "0 to 1.5 eV": 0.39}, "shares_at_the_fermi_level_percent": {"Y 4d": 81, "Ge 4p": 8, "Te 5p": 6, "As 4p": 1, "the rest": 4}, "states_at_the_fermi_level_per_eV_per_atom_of_its_element": {"Y 4d": 0.27, "Ge 4s": 0.001, "Ge 4p": 0.067, "As 4s": 0.001, "As 4p": 0.034, "Te 5s": 0.001, "Te 5p": 0.04}}, "structure": {"cell": {"a": 8.446, "c": 21.154}, "sites": [["Y", "6c", 0, 0, 0.24], ["Y", "18h", 0.1651, 0.8349, 0.0937], ["Ge", "9d", 0.5, 0, 0.5], ["As", "3b", 0, 0, 0.5], ["Te", "3a", 0, 0, 0], ["Te", "9e", 0.5, 0, 0]], "relaxed_in": "r²SCAN+rVV10", "starting_structure": "a calculated one from the Alexandria database"}, "ground_state": {"method": "r²SCAN+rVV10", "program": "our DFT code", "energy_above_hull_meV_per_atom": 0, "magnetic_order": "none"}, "notes_on_the_results": {"notes": ["Part of Y 4d lies far down, among the s bands, which pull its lower mark down to −8.3 eV, and can pull its centre too, which comes out at −2.90 eV, so neither is given as a value.", "Within 1.5 eV of the Fermi level the density of states, per eV and atom and averaged over about 0.1 eV, is highest (1.23) at the lower end of that range. Within 1.5 eV of the Fermi level it is lowest (0.066) at −0.50 eV."]}, "run_times": {"this_property": ["Our DFT code, r²SCAN+rVV10 single point with density of states (16 atoms, 5×5×5 k-mesh, 10×10×10 k-mesh for the density of states): 58 s on 16 vCPUs (AMD EPYC)."]}}